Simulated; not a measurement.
{"film": "Cu", "face": "Cu(111)", "precursor": "Cu(dmap)2", "co_reactants": ["(CH3)2NNH2"], "abbreviations": {"Hdmap": "1-dimethylamino-2-propanol, C5H13NO", "dmap": "1-dimethylamino-2-propoxide, C5H12NO"}, "about": "A calculated cycle of thermal atomic layer deposition (ALD), in growth on one face of the film itself, so it says nothing of nucleation on another material. Its values are calculated, and use a measurement only where they say so. The precursor and the process may never have been tried, and volatility wasn't calculated. * marks an adsorbed species, (g) a gas and (s) a solid. Formulas show which atoms are joined, and no multiple bonds.", "caveat": "In rev-vdW-DF2's tests of this slab with Cl, CO and an adatom, a finer k-mesh than the energies' moved an energy of adsorption by up to 0.02 eV (1.4%), a wider cell (where the site was the same) by 0.03 eV (2.2%), and more held layers by 0.04 eV (3.0%), where the percentages are of those energies' mean size.", "series": ["Thermal ALD on Cu(111) with (CH3)2NNH2, in which the metal's precursor changes", "Thermal ALD on Cu(111) from Cu(dmap)2, in which the co-reactant changes", "Thermal ALD from Cu(dmap)2 and (CH3)2NNH2, in which the film or its face changes"], "conditions": "Cu(dmap)2 at 10 Pa for 2 s, then (CH3)2NNH2 at 100 Pa for 10 s, each followed by 5 s in vacuum.", "method": {"slab": "The slab was cut from the crystal at rev-vdW-DF2's lattice (a = 3.608 Å), and is 6.2 Å thick, with its lowest 50% of atoms held.", "dft": "Plane-wave PAW DFT in our DFT code. Each adsorbed fragment and each step was calculated alone on a slab about 11 to 14 Å wide. Learned potentials proposed poses and paths, and rev-vdW-DF2 gave the structures and the adsorbates' harmonic vibrations. r²SCAN+rVV10, optB88-vdW and RPBE are single points on those. optB88-vdW is close kin to rev-vdW-DF2, so their agreement shows little. RPBE has no dispersion, and can leave a molecule unbound on those structures, which acts as a false barrier to its landing, so its kinetics means little for bulky precursors.", "network": "The steps were listed by rule: the loss of each ligand, the scissions of small fragments, chosen transfers of H and of ligands, and the ways to volatile products. A step outside that list may be faster. A metal complex or silane that any of our cycles doses is taken only in the pose in which it lands, even where a step makes it on the face. Some have a form that is lower by 0.2 to about 2 eV, so such a step can be far too slow. A larger ligand breaks down only by the one or two routes that a rough search with the learned potential PET-MAD found easiest, and takes H in one order. That choice matters: for one Ru precursor, adding other cycles' carbon fragments cut the growth 7 to 600 times, and the precursor's own deposition thousands of times.", "rates": "Harmonic transition-state theory, on the adsorbates' own modes less a saddle's lowest, with those under 50 cm⁻¹ raised to that, and ideal gases with their full entropy. There's no tunnelling, and equivalent paths count once. Diffusion and a molecule's landing in its adsorbed state are assumed to have no barrier. An atom joins or leaves a solid, with no barrier, as a bare adatom. On a flat face a lone one usually lies well above the solid, so the last ligand may leave more easily at a real step or island. A metal atom can also do so with one of the face's O, as at a kink, and in a further run with one halogen. Either can give etching, which may or may not be real. Where DFT's layers of a compound film's own elements, or of Al or Zn, gather into islands, atoms also pass straight between those and the solids, which can speed etching as well as growth, though a step's values are a lone adatom's. Other atoms first have to leave theirs.", "simulation": "Our own mean-field rate equations, with 15 sites a nm² and nothing fitted to measurements, ran from the clean face for up to 100 cycles. Residues can go on building up for thousands, so even a growth that isn't marked as still changing may later fall, or stop. By-products never return, one with a metal, Si or B but no C or H leaves no faster than its vapour pressure in that functional allows (where it isn't also a reactant, and the calculated solids and 100 Pa of O2 can make it up; RPBE's is often many powers of ten above the others', and can give false etching), and the face keeps its structure. In a cycle, residues stay on top and block the face, and a solid that their chemical potentials favour is only noted. The precursor was also run by itself, on the steps that all its cycles on this face share, and once more with its metal's carbides, nitrides, oxides and phosphides free to grow and one atomic layer of the film within reach. Any carbon of its own can also become graphite, with no barrier, in a third such run, and in no other. In those three its own O, and its N except on a nitride, are crowded as its other fragments are. No other solid has a surface of its own, so the model can miss the growth of an oxide that ends a real window. The cycles ended sooner only where they repeated exactly, or were very slow to integrate. Any others are marked as still changing if their deposit varied by over 5% plus 0.005 atoms a nm² in the last 30, unless they swing. A swing's mean can depend on the time steps. Bare foreign adatoms that are under 1e-20 a site name no solid, unless the face also holds islands of them, or bare carbon chains.", "crowding": "A fragment's binding weakens as in DFT's layers of it, or of one with the same two or more atoms other than H, and steeply beyond the densest, which a small cell can make too sharp for a large ligand. Any other, and NH3, is raised by the layer's spreading pressure times its van der Waals footprint, and if it's volatile by at most its binding. Any attraction in DFT's layers is left out, unless single atoms gather into islands. A gas with a calculated vapour pressure counts as volatile above 1e-4 Pa, a sharp switch that can itself start or stop the growth. Only this cycle's own layers lend their curves, so another cycle on this face may crowd the same fragment differently. A molecule that may lie on top of the layer takes almost no room, so one that evaporates slowly can pile up past a layer. A metal complex's saddle is raised as its reactants are, and any other by the mean of its two sides. There are no hydrogen bonds between unlike species, so NH3 and H2O are hindered too much. In 5678 of our rev-vdW-DF2 calculations of a fragment or a saddle in a layer of another, made after this rule was chosen, the mean rise was 0.52 eV, and 0.80 eV by this rule, whose mean error was 0.50 eV (77% of the rises' mean size). 40% of those layers were of O, CO, Cl or F, and 75% on pure metals. A full layer can jam, since a step's products need their whole size in it, which can give a false lack of growth. Growth can be very sensitive to those sizes: making one residue 7% smaller cut one cycle's a hundredfold, and giving fragments that differ only in H their own sizes, in place of one, moved some onsets by over 200 K, in several functionals alike. The model also assumes that H crowds only H, that bare metal atoms crowd only each other, that a co-reactant's own O, N, halogen, Si, B, Al or Zn species crowd only each other (but for O beside a halide or oxide precursor), and that all the rest crowd each other. In DFT's layers those groups do crowd each other. The assumption stands in for a real layer's defects and for reactions on top of it, so the groups' amounts can add up to more than a real face holds. One further run has a single group. Where a layer was calculated in two cells, and its lone fragment binds more strongly in the wider one than in the narrower, that gain is left out, as is any smaller repulsion."}, "checks_against_measurements": ["This model missed our pass mark against published processes (70% of each outcome right, and temperatures within 50 K, better than guessing their median and 75% in order). So did an earlier version, whose cases guided its changes. It ran at its own doses, on flat faces, and is fitted to no case, but wasn't built blind to any. Growth counted, self-limited or not, at any temperature that the paper tried, unless one foreign solid stayed favoured. The figures are rev-vdW-DF2's. Its new cases are too few for a pass. Of 6 processes that grew the metal, it grew it in 3, but all of those are just old cases with one more dose. In 6 that grew an oxide or a nitride, it grew no metal, but nothing else either. For 7 precursors, its temperatures of decomposition were a mean 219 K from the published ones (42% of the absolute temperature; +162 K with its sign), or 120 K (23%; +40 K) if their carbon can become graphite, against 85 K for guessing their median. Many of the published ones are only upper bounds, and one is disputed. On the old cases, which are no test of the changes, it grew the metal in 19 of the 24 that did (RPBE in 4, and rev-vdW-DF2 in 2 if every adsorbate crowds every other), and wrongly in 3 of the 11 that didn't. It was off by 78 K (16%; +58 K) in 18 lowest reported temperatures of growth, against 47 K for guessing, and by 267 K (50%; +255 K) in 8 of decomposition, or 126 K (24%; +37 K) with graphite, against 86 K. Temperatures outside 50 to 650 °C count as those ends, and without graphite 9 of the 15 precursors didn't decompose below 650 °C. Most of the processes that grew the metal burn the ligands of Ru, Rh or Ir, and none confirms the model's growth from a chloride, or of a silicide or an aluminide.", "The model also missed our pass mark on published processes for Co, Cu, Ni, Pt, W and four nitrides, with no silicide or aluminide among them. They were listed beforehand, but the model was then changed after runs on closely related cycles, and a few weren't calculated. In rev-vdW-DF2 it grew the metal in 13 of 15 that did (7 if every adsorbate crowds every other, and 4 in RPBE), though two of those were only a Cu precursor's own decomposition. The count stayed at 13 until more of nitrogen's steps were added, which made it 14, but that came after these results had been seen, so the gain is no test. It grew the metal in just 2 of 12 more that had been set aside as poorer tests. It grew a conducting nitride in 2 of 10 that did, and only from 450 °C. Of 28 that gave an oxide, another nitride or nothing, it wrongly grew the conductor in 11 (4 with that crowding), and nothing in 14. With O₂ or O₃ as the only co-reactant, all 12 processes of Co, Cu, Ni and W really gave oxides, but it gave the metal in 7. It was off by a mean 122 K (23% of the absolute temperature; +89 K with its sign) in 11 lowest reported temperatures of growth, most of all on the nitrides, against 79 K for guessing their median. In 11 temperatures of decomposition, many only bounds and none on Cu or Ni, it was off by 264 K (51%; +264 K), or 135 K (26%; +84 K) with graphite, against 66 K. Those figures count as 650 °C the 2 that didn't grow below that, and the 7 that didn't decompose (1 with graphite).", "Against the tabulated enthalpies of 26 whole reactions of 12 precursors (halides, carbonyls and RuO₄), for each molecule of precursor, the mean absolute error was 1.57 eV (47% of the mean size) in rev-vdW-DF2, 1.59 (47%) in r²SCAN+rVV10, 1.94 (57%) in optB88-vdW and 1.76 (52%) in RPBE. Every one was too far uphill in every method, so the methods' spread doesn't show this error. VASP repeated three of them in all but RPBE, and was a further 0.05 to 0.36 eV uphill (2% to 13% of the error). In rev-vdW-DF2, 93 differences between them of over 0.3 eV (5.1 on average) were 15% off, and 95% had the right sign. So rev-vdW-DF2 missed our pass mark (0.5 eV and 15%). For 3 that burn two precursors' ligands, the mean absolute error was 5.53 eV (8.9% of the mean size) in rev-vdW-DF2, 4.46 (7.1%) in r²SCAN+rVV10, 5.67 (9.1%) in optB88-vdW and 4.88 (7.8%) in RPBE. So rev-vdW-DF2 missed our pass mark (the same).", "Against 15 barriers of small molecules on Ru, Rh, Ir and NiAl, derived from measurements (three are those of functionals that match molecular beams, one of them RPBE), the mean absolute error was 0.41 eV (46% of the mean size) in rev-vdW-DF2, 0.50 (55%) in r²SCAN+rVV10, 0.35 (39%) in optB88-vdW and 0.16 (18%) in RPBE. On average rev-vdW-DF2 put the 7 from the gas 0.56 eV (77%) too low, the 5 splittings on the surface 0.29 eV (31%) too low and the 3 recombinations 0.28 eV (22%) too high. In rev-vdW-DF2, 29 differences between them of over 0.2 eV (0.87 on average) were 58% off, and 86% had the right sign. So rev-vdW-DF2 missed our pass mark (0.2 eV and 25%, with differences under 50% off and 85% right in sign). RPBE met it. Trends between faces are barely tested. No measured case had a halogen, a precursor or a large ligand, or was on Mo or a silicide.", "Against 9 binding energies of H, O and small molecules on Ru, Rh and Ir, derived from measurements, the mean absolute error was 0.33 eV (29% of the mean size) in rev-vdW-DF2, 0.49 (43%) in r²SCAN+rVV10, 0.33 (29%) in optB88-vdW and 0.29 (25%) in RPBE. In rev-vdW-DF2, all of them were too strong. RPBE's error is mostly that of NH₃ and two alkanes, which it binds too weakly or not at all. In rev-vdW-DF2, 7 differences between them of over 0.2 eV (0.61 on average) were 25% off, and 100% had the right sign. So rev-vdW-DF2 missed our pass mark (0.2 eV and 25%, with differences under 50% off and 85% right in sign). Trends between faces are barely tested. No measured case had a halogen, a precursor or a large ligand, or was on Mo or a compound."], "this_network": {"fragments": 96, "steps": {"with a saddle": 155, "with no saddle on their lowest proposed path": 1, "with an estimated top": 1}, "layers": 17}, "how_steps_are_given": "Each functional's list is the reaction energy and the barrier (electronic, in eV), and log10 of the rate constant per second at 200, 300 and 400 °C. All are for the bare face, and count from reactants that lie apart, so crowding changes them. A rate is the constant times each reactant's coverage, and a landing's is for one site at its dose's pressure. The bonds and the prefactor are rev-vdW-DF2's, and the prefactor goes with the electronic barrier at 300 °C. The lists of fastest steps rank only scissions, chosen transfers and desorption, and not additions or most other reverse steps, which may be faster.", "cycle": {"simulation": "rev-vdW-DF2's at 50 °C", "outcome": "unlimited growth", "its last cycle's balance for each Cu atom, to two figures, without traces but with side reactions, which an endless supply of gas can make huge": "Cu(dmap)2(g) → Cu(s) + 0.32 Hdmap(g) + 1.7 CH3N(CH3)CH2C(CH3)O(g) + 0.68 H2(g)", "route": "One closed route along that cycle's net flows, for one unit of Cu. Others run beside it, so its net reaction needn't be the balance. On balance this route takes up no (CH3)2NNH2.", "net": {"reaction": "Cu(dmap)2(g) → Cu(s) + 2 CH3N(CH3)CH2C(CH3)O(g) + H2(g)", "electronic energy, and free energy at 200, 300 and 400 °C with each gas at 1 bar, in eV": {"rev-vdW-DF2": [0.31, -1.78, -2.15, -2.52], "r²SCAN+rVV10": [0.69, -1.4, -1.77, -2.14], "optB88-vdW": [0.39, -1.7, -2.07, -2.44], "RPBE": [-0.35, -2.44, -2.81, -3.18]}, "agreement": "The functionals agree on the sign at 300 °C, where they differ by up to 1.04 eV, or 47% of its mean size.", "by_other_methods": {"about": "Enthalpy at 298 K, partly from measurement. The gases and the solid's free atoms are in each method, in Gaussians, with rev-vdW-DF2's vibrations. The atoms condense by their elements' measured enthalpies of sublimation (CRC Handbook, 2000), and a compound forms from its elements in rev-vdW-DF2. It has no spin–orbit coupling, whose lowering of a heavy atom would put deposition further downhill. No rate or simulation uses it. Against the tabulated enthalpies of 12 reductions of gaseous halides and oxides by H₂, the mean absolute error was 0.46 eV (20% of the mean size) in ωB97M-V, 0.55 (23%) in ωB97M(2) and 0.35 (15%) in CCSD(T). So ωB97M-V missed our pass mark (0.5 eV and 15%). On the 26 reactions by which the slabs' methods were checked, the mean absolute error was 0.72 eV (21% of the mean size) in ωB97M-V, 0.85 (25%) in ωB97M(2) and 0.32 (9.4%) in CCSD(T). On the 3 that burn ligands, the mean absolute error was 1.68 eV (2.7% of the mean size) in ωB97M-V, 1.68 (2.7%) in ωB97M(2) and 0.32 (2.1%) in CCSD(T) (on the 1 that gave a value). No scored case had Rh or Ir.", "enthalpy_at_25_°C_eV": {"ωB97M-V": 0.3, "ωB97M(2)": 0.35}}}, "doses": [{"dose": "Cu(dmap)2", "sum": "Cu(dmap)2(g) → Cu(s) + 2 CH3N(CH3)CH2C(CH3)O(g) + H2(g)", "steps": [{"step": "Cu(dmap)2(g) → Cu(dmap)2*", "rev-vdW-DF2": [-2.25, 0.0, 3.7, 3.7, 3.6], "r²SCAN+rVV10": [-2.65, 0.0, 3.7, 3.7, 3.6], "optB88-vdW": [-2.51, 0.0, 3.7, 3.7, 3.6], "RPBE": [0.02, 0.02, -2.1, -1.9, -1.8]}, {"step": "Cu(dmap)2* → Cu(CH3N(CH3)CH2C(CH3)O)(dmap)* + H*", "times": "2", "rev-vdW-DF2": [0.14, 0.81, 6.4, 7.6, 8.5], "r²SCAN+rVV10": [0.08, 0.78, 6.6, 7.8, 8.7], "optB88-vdW": [0.21, 0.86, 5.8, 7.1, 8.1], "RPBE": [-0.06, 0.95, 4.8, 6.4, 7.4], "bonds_at_the_saddle": "C–H 1.72 Å", "log10_prefactor": 14.7}, {"step": "Cu(CH3N(CH3)CH2C(CH3)O)(dmap)* → Cu(dmap)* + CH3N(CH3)CH2C(CH3)O*", "times": "2", "note": "Its lowest proposed path had no saddle. Any further barrier is the height of a pose on that path over the lowest one.", "rev-vdW-DF2": [0.1, 0.14, 11.6, 11.9, 12.1], "r²SCAN+rVV10": [0.0, 0.1, 12.1, 12.5, 12.7], "optB88-vdW": [0.13, 0.13, 11.3, 11.6, 11.9], "RPBE": [0.32, 0.37, 9.3, 10.0, 10.5], "log10_prefactor": 13.2}, {"step": "Cu(dmap)* → Cu* + dmap*", "rev-vdW-DF2": [0.28, 0.6, 7.0, 8.0, 8.8], "r²SCAN+rVV10": [0.29, 0.63, 6.6, 7.7, 8.5], "optB88-vdW": [0.26, 0.57, 7.2, 8.2, 8.9], "RPBE": [0.52, 0.63, 6.7, 7.8, 8.5], "bonds_at_the_saddle": "Cu–N 3.01 Å", "log10_prefactor": 13.3}, {"step": "Cu(dmap)* + dmap* → Cu(dmap)2*", "rev-vdW-DF2": [0.47, 0.73, 5.4, 6.7, 7.6], "r²SCAN+rVV10": [0.74, 0.88, 3.7, 5.3, 6.5], "optB88-vdW": [0.4, 0.66, 6.1, 7.3, 8.1], "RPBE": [0.17, 0.76, 5.1, 6.4, 7.4], "bonds_at_the_saddle": "Cu–O 2.57 Å", "log10_prefactor": 13.1}, {"step": "CH3N(CH3)CH2C(CH3)O* → CH3N(CH3)CH2C(CH3)O(g)", "times": "2", "rev-vdW-DF2": [0.86, 0.86, 9.5, 10.9, 11.9], "r²SCAN+rVV10": [1.2, 1.2, 5.9, 8.0, 9.4], "optB88-vdW": [1.0, 1.0, 8.0, 9.7, 10.9], "RPBE": [-0.52, 0.0, 13.0, 13.1, 13.1], "log10_prefactor": 18.5}, {"step": "2 H* → H2*", "rev-vdW-DF2": [0.37, 0.91, 4.5, 6.2, 7.4], "r²SCAN+rVV10": [0.67, 1.01, 3.6, 5.4, 6.7], "optB88-vdW": [0.27, 0.94, 4.3, 6.0, 7.2], "RPBE": [0.19, 0.94, 4.3, 6.0, 7.2], "bonds_at_the_saddle": "H–H 1.00 Å", "log10_prefactor": 14.2}, {"step": "H2* → H2(g)", "rev-vdW-DF2": [0.04, 0.04, 11.2, 11.1, 11.0], "r²SCAN+rVV10": [0.05, 0.05, 11.1, 11.1, 11.0], "optB88-vdW": [0.05, 0.05, 11.1, 11.0, 11.0], "RPBE": [-0.02, 0.0, 11.9, 11.6, 11.5], "log10_prefactor": 11.4}, {"step": "Cu* → Cu(s)", "reaction_energy_eV": {"rev-vdW-DF2": -0.81, "r²SCAN+rVV10": -0.97, "optB88-vdW": -0.76, "RPBE": -0.7}}]}]}, "competing_reactions": {"fastest_steps_of_each_reactant_and_ligand": {"Cu(dmap)2*": [{"step": "Cu(dmap)2* → Cu(dmap)* + dmap*", "rev-vdW-DF2": [-0.47, 0.26, 9.4, 9.9, 10.2], "r²SCAN+rVV10": [-0.74, 0.14, 10.6, 10.9, 11.1], "optB88-vdW": [-0.4, 0.27, 9.3, 9.8, 10.2], "RPBE": [-0.17, 0.59, 5.8, 6.9, 7.7], "bonds_at_the_saddle": "Cu–O 2.57 Å", "log10_prefactor": 12.1}, {"step": "Cu(dmap)2* → Cu(CH3N(CH3)CH2C(CH3)O)(dmap)* + H*", "values": "as above"}, {"step": "Cu(dmap)2* + H* → Cu(dmap)* + Hdmap*", "note": "Its top is the highest of several saddles.", "rev-vdW-DF2": [-0.18, 0.75, 6.0, 7.3, 8.2], "r²SCAN+rVV10": [-0.1, 0.9, 4.3, 5.9, 7.1], "optB88-vdW": [-0.13, 0.77, 5.6, 7.0, 8.0], "RPBE": [-0.28, 0.86, 4.8, 6.3, 7.4], "bonds_at_the_saddle": "Cu–O 1.95 Å, O–H 1.49 Å", "log10_prefactor": 13.8}, {"step": "Cu(dmap)2* → Cu(dmap)2(g)", "rev-vdW-DF2": [2.25, 2.25, -5.4, -1.3, 1.5], "r²SCAN+rVV10": [2.65, 2.65, -9.7, -4.8, -1.5], "optB88-vdW": [2.51, 2.51, -8.2, -3.6, -0.4], "RPBE": [-0.02, 0.0, 13.0, 13.1, 13.1], "log10_prefactor": 18.4}], "(CH3)2NNH2*": [{"step": "(CH3)2NNH2* → (CH3)2NNH2(g)", "rev-vdW-DF2": [0.9, 0.9, 8.6, 10.1, 11.1], "r²SCAN+rVV10": [1.18, 1.18, 5.6, 7.6, 9.0], "optB88-vdW": [0.96, 0.96, 8.0, 9.6, 10.7], "RPBE": [-0.2, 0.0, 13.0, 13.1, 13.1], "log10_prefactor": 18.0}, {"step": "(CH3)2NNH2* → N(CH3)2* + NH2*", "rev-vdW-DF2": [-0.48, 0.88, 5.5, 6.9, 8.0], "r²SCAN+rVV10": [-0.72, 0.86, 5.7, 7.1, 8.1], "optB88-vdW": [-0.5, 0.81, 6.2, 7.5, 8.5], "RPBE": [-0.37, 0.84, 5.9, 7.3, 8.3], "bonds_at_the_saddle": "N–N 2.17 Å", "log10_prefactor": 14.7}, {"step": "(CH3)2NNH2* → CH3N(CH2)NH2* + H*", "rev-vdW-DF2": [0.58, 1.16, 2.6, 4.5, 5.8], "r²SCAN+rVV10": [0.41, 1.21, 2.1, 4.0, 5.4], "optB88-vdW": [0.66, 1.23, 1.9, 3.9, 5.3], "RPBE": [0.77, 1.17, 2.5, 4.4, 5.7], "bonds_at_the_saddle": "C–H 1.92 Å", "log10_prefactor": 14.7}], "dmap*": [{"step": "dmap* → CH3N(CH3)CH2C(CH3)O* + H*", "rev-vdW-DF2": [0.72, 1.18, 2.8, 4.7, 6.1], "r²SCAN+rVV10": [0.82, 1.28, 1.8, 3.8, 5.3], "optB88-vdW": [0.74, 1.22, 2.4, 4.4, 5.8], "RPBE": [0.42, 1.1, 3.7, 5.4, 6.7], "bonds_at_the_saddle": "C–H 1.68 Å", "log10_prefactor": 15.1}]}, "the_precursor_alone": {"about": "One dose and purge of the precursor on the clean face at 400 °C, in rev-vdW-DF2's simulation.", "gases_given_off_less_taken_up_per_nm2": {"CH3N(CH3)CH2C(CH3)O(g)": 250000, "Cu(dmap)2(g)": -120000, "H2(g)": 120000, "Hdmap(g)": 360}, "left_on_each_nm2": {}, "one_of_its_routes": "Cu(dmap)2(g) → Cu(s) + 2 CH3N(CH3)CH2C(CH3)O(g) + H2(g)", "steps": [{"step": "Cu(dmap)2(g) → Cu(dmap)2*", "values": "as above"}, {"step": "Cu(dmap)2* → Cu(dmap)* + dmap*", "values": "as above"}, {"step": "Cu(dmap)* → Cu* + dmap*", "values": "as above"}, {"step": "dmap* → CH3N(CH3)CH2C(CH3)O* + H*", "times": "2", "values": "as above"}, {"step": "CH3N(CH3)CH2C(CH3)O* → CH3N(CH3)CH2C(CH3)O(g)", "times": "2", "values": "as above"}, {"step": "2 H* → H2*", "values": "as above"}, {"step": "H2* → H2(g)", "values": "as above"}, {"step": "Cu* → Cu(s)", "values": "as above"}]}, "by_thermodynamics": {"about": "Each reactant's most favourable overall reaction by itself or with the film, whatever its rate, among the calculated solids and this network's gases, by rev-vdW-DF2's free energy at 300 °C.", "Cu(dmap)2": {"reaction": "Cu(dmap)2(g) → Cu(s) + 3 C(s) + CO2(g) + N2(g) + 6 CH4(g)", "electronic energy, and free energy at 200, 300 and 400 °C with each gas at 1 bar, in eV": {"rev-vdW-DF2": [-3.91, -9.41, -10.43, -11.43], "r²SCAN+rVV10": [-3.74, -9.24, -10.25, -11.26], "optB88-vdW": [-3.98, -9.49, -10.5, -11.51], "RPBE": [-5.63, -11.13, -12.14, -13.15]}, "agreement": "The functionals agree on the sign at 300 °C, where they differ by up to 1.89 eV, or 17% of its mean size."}, "(CH3)2NNH2": {"reaction": "(CH3)2NNH2(g) → N2(g) + 2 CH4(g)", "electronic energy, and free energy at 200, 300 and 400 °C with each gas at 1 bar, in eV": {"rev-vdW-DF2": [-1.71, -3.26, -3.54, -3.81], "r²SCAN+rVV10": [-1.76, -3.32, -3.59, -3.87], "optB88-vdW": [-1.83, -3.38, -3.66, -3.94], "RPBE": [-2.3, -3.86, -4.13, -4.41]}, "agreement": "The functionals agree on the sign at 300 °C, where they differ by up to 0.59 eV, or 16% of its mean size."}}, "decomposition_in_the_gas": {"method": "Single points in Gaussian bases in our DFT code, on PBE0-D3(BJ) structures, for the single steps that a search with the learned potential OrbMol-v2 found likeliest. Saddles have transition-state theory's rates, and bonds that break without one a ceiling, from rejoining at every collision. The rates are for 10 Pa of the vapour in 100 Pa of N2, and are forward ones alone, so less is lost where the products rejoin. Surfaces, chains and routes of several steps aren't counted, and can be far faster. Against 5 measured rates of silanes' and aluminium alkyls' eliminations at high pressure, the rates were off by a mean factor of 18.1 in ωB97M-V, 19.8 in PBE0-D3(BJ) and 86.0 in r²SCAN-D4. As free-energy barriers, in ωB97M-V, 8 differences between them of over 0.2 eV (0.68 on average) were 29% off, and 100% had the right sign. So ωB97M-V missed our pass mark (tenfold, with differences under 50% off and 85% right in sign). No transition metal's rate was checked, nor the slowing at low pressure. These rates aren't in the simulation.", "Cu(dmap)2": {"fastest_at_400_°C": "Cu(dmap)2 → CuH(dmap) + CH3N(CH3)CH2C(CH3)O", "log10 of the calculated channels' forward rate per second at 200, 300 and 400 °C": {"ωB97M-V": [-3.4, -0.4, 1.7], "PBE0-D3(BJ)": [-2.5, 0.4, 2.4], "r²SCAN-D4": [-1.3, 1.3, 3.2], "ωB97M(2)": [-3.2, -0.2, 1.9]}}, "(CH3)2NNH2": {"fastest_at_400_°C": "(CH3)2NNH2 → N(CH3)2 + NH2", "log10 of a ceiling on the calculated channels' forward rate per second at 200, 300 and 400 °C": {"ωB97M-V": [-9.6, -4.9, -1.7], "PBE0-D3(BJ)": [-8.5, -4.0, -1.1], "r²SCAN-D4": [-6.3, -2.5, 0.1], "ωB97M(2)": [-10.2, -5.3, -2.0], "CCSD(T)": [-9.4, -4.7, -1.6]}}}}, "simulated_growth": {"about": "Simulated every 25 °C. Growth is the metal's atoms a nm² in the last cycle, and counts from 0.15. It's unlimited, as in chemical vapour deposition, if it's over 30 or if a dose of the precursor by itself still deposits over a quarter as much after 200 to 1,900 s of it, on the shared steps, which lack any traps or routes that this cycle's add. That deposit may then still be changing, by tenfold or more. What one reactant deposits otherwise is named at about that share, and etching is a net loss of the metal. Such rates assume an endless supply of gas. Self-limited growth needn't be saturated, since the cycle may clear the residues that stop a reactant by itself. A window is where growth is self-limited, the metal's share of the deposit is within 9 at.% of the film's, the precursor doesn't go on depositing with its residues, and no foreign solid is named. One is named only if it's favoured at the end of every dose (in unlimited growth, of the precursor's), among the elements and the incomplete set of compounds, nearly all binary, that were calculated. The face also has to hold over one atom a nm² of each of its foreign elements, even if only in whole ligands, so a solid may be favoured within a window too. Of several, the one that gains most for each of its atoms is named, though another may be more stable. All four functionals put every checked deposition from a halide, a carbonyl or RuO4 too far uphill, by about half of its enthalpy's mean size, so a lack of growth, or etching, may be false even where they agree.", "doubt": "Published ALD with this precursor runs at 80 to 175 °C, so any deposition by itself there, and the unlimited growth that follows from it, are probably false. As the precursor lands, a ligand already lets go of much of its hold on the metal, so its binding includes that, and its first barriers aren't those of the whole molecule. Whether a search finds such a form is partly chance, and can make similar precursors' binding differ by over 2 eV. The precursor's carbon has no sink in the model's main runs, so any that stays shuts the face, and limits the growth by assumption. A lack of deposition by the precursor alone, or a window's upper end, is therefore no sign that it's stable. In the other limit, if its carbon can also become graphite with no barrier, which may be too easy, the precursor alone first goes on depositing at 50 °C in rev-vdW-DF2. Only bare C atoms and chains become graphite, so any other fragments can jam the face, and delay that by over 100 K. Near or below the simulated amounts of N*, DFT's layers rebuild the face or react, so their saturation is unsure, and a real face may go on reacting.", "rev-vdW-DF2": {"outcomes": {"50 to 650 °C": "unlimited growth"}, "°C": [100, 150, 200, 250, 300, 350, 400], "Cu in a cycle": [1000, 2500, 14000, 64000, 130000, 130000, 120000], "Cu from the precursor alone, with no sink for its carbon": [1000, 2500, 14000, 65000, 130000, 130000, 120000], "Cu from the precursor alone, if its residues can form solids, and its carbon graphite, with no barrier": [1000, 2500, 14000, 65000, 130000, 130000, 120000], "C left in broken ligands by its first dose": [0, 0, 0, 0, 0, 0, 0]}, "r²SCAN+rVV10": {"outcomes": {"50 to 325 °C": "unlimited growth", "350 to 625 °C": "unlimited growth, with solid C favoured", "650 °C": "unlimited growth"}, "°C": [100, 150, 200, 250, 300, 350, 400], "Cu in a cycle": [330, 730, 4600, 18000, 78000, 130000, 120000], "Cu from the precursor alone, with no sink for its carbon": [330, 760, 5400, 22000, 82000, 130000, 120000], "Cu from the precursor alone, if its residues can form solids, and its carbon graphite, with no barrier": [330, 760, 5400, 22000, 82000, 130000, 120000], "C left in broken ligands by its first dose": [0, 0.13, 0.042, 0.024, 0.014, 0.0089, 0.43]}, "optB88-vdW": {"outcomes": {"50 °C": "unlimited growth", "75 °C": "unlimited growth, with solid Cu3N (which is unstable to its elements at 300 °C, and so stands for an impure film) favoured", "100 to 650 °C": "unlimited growth"}, "°C": [100, 150, 200, 250, 300, 350, 400], "Cu in a cycle": [88, 910, 8300, 38000, 120000, 130000, 120000], "Cu from the precursor alone, with no sink for its carbon": [88, 910, 8300, 38000, 120000, 130000, 120000], "Cu from the precursor alone, if its residues can form solids, and its carbon graphite, with no barrier": [88, 910, 8300, 38000, 120000, 130000, 120000], "C left in broken ligands by its first dose": [0, 0, 0, 0, 0, 0, 0]}, "RPBE": {"outcomes": {"50 to 650 °C": "no growth of Cu"}, "°C": [100, 150, 200, 250, 300, 350, 400], "Cu in a cycle": [0, 0, 0, 0, 0, 0, 0], "Cu from the precursor alone, with no sink for its carbon": [0, 0, 0, 0, 0, 0, 0], "Cu from the precursor alone, if its residues can form solids, and its carbon graphite, with no barrier": [0, 0, 0, 0, 0, 0, 0], "C left in broken ligands by its first dose": [0, 0, 0, 0, 0, 0, 0], "at_400_°C_where_the_cycles_give_no_growth": {"left_on_each_nm2": {}, "most_limiting_step": "Cu(dmap)2* → Cu(dmap)* + dmap*, in the dose and purge of Cu(dmap)2. Its barrier on the bare face is 0.59 eV. Made ten times faster both ways, it raises the growth a few cycles later from 2.9e-06 to 2.1e-05, the most of 36 tried that pile up no residue. Over the last 20 of 200 more cycles the mean growth is 2.1e-05 with that haste, and 2.9e-06 without."}}, "rev-vdW-DF2, if every adsorbate crowds every other": {"50 to 75 °C": "unlimited growth", "100 to 200 °C": "unlimited growth, with solid Cu3N (which is unstable to its elements at 300 °C, and so stands for an impure film) favoured", "225 to 650 °C": "unlimited growth"}}, "one_simulated_cycle": {"about": "Cycle 100 of rev-vdW-DF2's simulation at 50 °C, on each nm². Only the largest amounts are given.", "doses": [{"dose": "Cu(dmap)2", "gases_given_off_less_taken_up": {"CH3N(CH3)CH2C(CH3)O(g)": 2600, "Cu(dmap)2(g)": -1600, "H2(g)": 1000, "Hdmap(g)": 490, "NH3(g)": 0.34}, "left_after_its_purge": {"NH*": 4.2, "dmap*": 2.0, "H*": 0.86}}, {"dose": "(CH3)2NNH2", "gases_given_off_less_taken_up": {"(CH3)2NNH2(g)": -0.87, "CH3NCH2(g)": 0.63, "NH3(g)": 0.53, "H2(g)": 0.5, "HN(CH3)2(g)": 0.24, "CH3N(CH3)CH2C(CH3)O(g)": 0.24}, "left_after_its_purge": {"NH*": 4.5, "dmap*": 1.8, "H*": 0.29}}]}, "simulated_window_up_to_400_°C": {"rev-vdW-DF2": "none", "r²SCAN+rVV10": "none", "optB88-vdW": "none", "RPBE": "none", "agreement": "No functional has one.", "rev-vdW-DF2, if every adsorbate crowds every other": "none"}}